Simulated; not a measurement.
{"formula": "BaMoO4", "space_group": "I4_1/a", "property": "relaxed structure and ground state", "method": {"name": "PBE0", "program": "dft", "in_general": "The crystal is relaxed with density functional theory in a plane-wave PAW code, using PBE0, a hybrid functional with a quarter of exact exchange, with spin. DFT starts from a learned potential's guess (PET-MAD or PET-OMat) where that lies near the starting structure, and from the starting structure too where the guess goes far. A few collinear magnetic orders are tried wherever a moment survives, and the relaxation keeps the starting symmetry unless such an order lowers it. All this is at 0 K, for perfectly ordered crystals, without zero-point energy, spin–orbit coupling, a Hubbard U or long-range dispersion forces. Here r²SCAN relaxes each crystal first and searches its magnetic orders. PBE0 then relaxes it again on a coarser k-mesh, and its energy is corrected to the usual mesh by the change that r²SCAN shows between the two. In HSE06, where we tested it, that leaves an error of about 2 meV per atom in an insulator, and up to 20 in a metal. Where both functionals give a crystal no moments and a gap of over 0.15 eV, and r²SCAN shows that the coarser mesh displaces its structure, that is corrected in the same way."}, "values": {"volume_Å3_per_atom": 16.83, "density_g_per_cm3": 4.89, "formation_energy_eV_per_atom": -2.596, "band_gap_eV": 6.5, "least_direct_gap_eV": 6.5, "magnetic_order": "none"}, "structure": {"origin_choice": 2, "cell": {"a": 5.62, "c": 12.788}, "sites": [["Ba", "4a", 0, 0.25, 0.125], ["Mo", "4b", 0, 0.25, 0.625], ["O", "16f", 0.1181, 0.0184, 0.7016]], "relaxed_in": "PBE0", "starting_structure": "a measured one from the Crystallography Open Database", "before_relaxation": {"space_group": "I4_1/a", "origin_choice": 2, "cell": {"a": 5.585, "c": 12.829}, "sites": [["Ba", "4a", 0, 0.25, 0.125], ["Mo", "4b", 0, 0.25, 0.625], ["O", "16f", 0.1146, 0.0217, 0.7]]}}, "measured": ["Measured at 298 K: a = 5.585 Å and c = 12.829 Å (Nogueira et al., Journal of Applied Crystallography, 2013; COD 2300459). The relaxed volume is 0.9% larger. In the measured cell, the relaxed fractional coordinates put every atom within 0.04 Å of its measured place."], "notes_on_the_results": {"notes": ["Relaxed BaMoO₄: space group I4_1/a, 12 atoms in the primitive cell, 16.83 Å³ per atom, 4.89 g/cm³", "Neighbours: Ba has 8 O (4 at 2.76 and 4 at 2.80 Å) [BaO₈ triangular dodecahedron]. Mo has 4 O at 1.76 Å [MoO₄ tetrahedron]. O has 1 Mo at 1.76 Å and 2 Ba at 2.76 and 2.80 Å. The shortest Ba–Mo distance is 3.97 Å.", "Formation energy: −2.596 eV per atom, from bcc Ba (space group Im-3m), bcc Mo (space group Im-3m) and O₂ molecules.", "Magnetism: no moments.", "r²SCAN had relaxed the crystal to 16.76 Å³ per atom.", "Band gap (PBE0): 6.50 eV, direct, at Γ. On this structure r²SCAN's gap is 4.64 eV, and direct."]}, "run_times": {"this_calculation": ["r²SCAN single point, 4 runs (12 atoms): from 3 s (16 k-points) to 42 s (4×4×4 k-mesh, spin-polarised) on 4 vCPUs (Intel Xeon), summing to 58 s.", "r²SCAN relaxation (12 atoms, 4×4×4 k-mesh, 5 steps): 18 s on 4 vCPUs (Intel Xeon).", "PBE0 relaxation (12 atoms, 16 k-points, 5 steps): 43 s on 16 vCPUs (Intel Xeon).", "r²SCAN single point with band energies, 2 runs (12 atoms, 4×4×4 k-mesh): 4 s (bands at 3 k-points) and 9 s (bands at 44 k-points) on 4 vCPUs (Intel Xeon).", "PBE0 single point with band energies (12 atoms, 32 k-points, bands at 1 k-point): 21 s on 16 vCPUs (Intel Xeon).", "Together these used 23 vCPU-minutes."]}}